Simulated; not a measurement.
{"title": "Later ligand exchange, on β-Si₃N₄(0001) with 6.0 NH₂ and 6.0 NH per nm²: first SiH₂I₂ binds at N–H and loses I as HI; and in this step the grafted group loses I as HI to another N–H", "sort": "later ligand exchange", "process": "Steps of this sort occur in a precursor's half-cycle of atomic layer deposition. These molecules and this surface are one of many combinations that were calculated for comparison, and need not be a working process.", "equation": "N–H* + N–SiH₂I* → (N)₂SiH₂* + HI", "notation": "A star marks what is bound to the surface. The atoms before a grafted atom count the surface's hydrogens that its ligands have taken, and it may be bonded to more.", "surface": "β-Si₃N₄(0001) with 6.0 NH₂ and 6.0 NH per nm², carrying the product of N–H* + SiH₂I₂ → N–SiH₂I* + HI. Its Si atom is bonded to one NH of the face's own", "molecules": ["SiH₂I₂, diiodosilane", "HI, hydrogen iodide"], "series": [{"series": "on several surfaces: first SiH₂I₂ binds at X–H and loses I as HI; and in this step the grafted group loses I as HI to another X–H", "what_changes": "the surface", "here": "β-Si₃N₄(0001) with 6.0 NH₂ and 6.0 NH per nm²"}, {"series": "on β-Si₃N₄(0001) with 6.0 NH₂ and 6.0 NH per nm²: first SiH₂L₂ binds at N–H and loses L as HL; and in this step the grafted group loses L as HL to another N–H", "what_changes": "the ligand L", "here": "I"}, {"series": "on β-Si₃N₄(0001) with 6.0 NH₂ and 6.0 NH per nm²: SiH₂I₂ loses one I after another, the first as it arrives from the gas", "what_changes": "the number of ligands already lost", "here": 1}], "method": {"slab": "The slab was cut from the bulk crystal, with five atomic planes. Its lowest layers are held at the bulk's places, and their cut bonds are capped with H. Its top was annealed with the learned potential PET-MAD-S 1.6, and r²SCAN+rVV10 then chose among several forms. The cell has r²SCAN+rVV10's own lattice constants. The crystal's own narrow channels run straight through the slab, to its held back. For this record DFT relaxed all but the 60 held atoms of the slab's 162 (Si₄₆N₆₉H₄₆I), in a periodic cell of 13.16 by 13.16 Å at 120° (1.50 nm²) that is 25 Å high.", "dft": "Plane-wave PAW DFT in our DFT code, with a cutoff of 510 eV (around which the plane waves fade out), the Γ point alone, Gaussian smearing of 0.01 eV and a dipole correction. Each gas is one molecule in a box, at the same cutoff. Structures were converged on r²SCAN+rVV10's own forces, to 0.03 eV/Å unless a doubt says otherwise, by our optimiser, in which a learned potential only chooses the next point. Each energy is then a single point with a search for lower electronic states, magnetic ones included. The values in HSE06-D3(BJ), rev-vdW-DF2, RPBE and ωB97M-V are such single points on r²SCAN+rVV10's structures, and not those methods' own minima or saddles. RPBE has no dispersion term, so can put a state that dispersion binds, as it does a large adsorbed molecule, far too high.", "search": "Paths were searched with the potential PET-MAD (PET-MAD-S 1.6, learned from r²SCAN without spin), with D3(BJ) added. From 16 choices of reacting atoms it relaxed 221 poses with the bonds half made, tried to climb from 32 of them to saddles, and drove the bonds from 20 other starts, and found 41 paths, repeats included. The choices were of these sorts: at an NH bonded to two Si, with that group's own hydrogen; at an NH bonded to two Si, with the proton brought to an NH₂ bonded to one Si; at an NH bonded to two Si, with the proton brought to an NH bonded to two Si; at an NH₂ bonded to one Si, with that group's own hydrogen; at an NH₂ bonded to one Si, with the proton brought to an NH bonded to two Si; at an NH₂ bonded to one Si, with the proton brought to an NH₂ bonded to one Si. A second learned potential made 153 further searches for saddles. 6 of the lowest paths were then tried in DFT. The record gives one that runs downhill from the gas if there is one, and otherwise the lowest, preferring those without side reactions. Each saddle has a negative curvature in DFT, and was followed down on both sides. A lower path, or another reaction altogether, may exist.", "clusters": "A value “on a cluster” is the slab's in ωB97M-V, plus the named method's less ωB97M-V's on H15IN4Si4, which is cut from each structure around the reacting atoms, with H on its 9 cut bonds. A gas is its own cluster. Those runs are our DFT code's, all-electron and scalar-relativistic, with the functionals in x2c-TZVPPall with added diffuse functions, and with no counterpoise correction. CCSD(T) is on restricted Hartree–Fock orbitals, with a frozen core and frozen natural orbitals, in x2c-TZVPPall, and MP2 adds the step to x2c-QZVPPall with diffuse functions, without extrapolating. Whatever the cluster leaves out, such as most of a molecule's binding by dispersion, stays the hybrid's. As a test of the cut, the change from r²SCAN+rVV10 to ωB97M-V in the barrier differs by 0.08 eV between cluster and slab, or 11% of that value.", "zero_point_terms": "They are harmonic, from the vibrations of 14 atoms at and around the reacting bonds, with all the others held. Each is for r²SCAN+rVV10's own states, and needn't suit a method whose value is between others.", "warnings": "The optimiser's points go through the program's interface for dynamics, which can warn of a trajectory's energy whenever the search jumps to an unrelated structure. A real change of electronic state at a given structure shows against its single point, and is then listed as a doubt."}, "known_errors": ["This sort of step missed our check against measurements. Against 4 measured apparent activation energies, of silanes with silica's OH and of water with Al–CH₃, with zero-point terms added, r²SCAN+rVV10 was off by 0.27 eV on average (31% of their mean size), and too low in 2. On the same structures the error was 0.26 eV (30%) in HSE06-D3(BJ), 0.28 eV (33%) in rev-vdW-DF2, 0.48 eV (56%) in RPBE. Of 5 differences over 0.3 eV between those cases, r²SCAN+rVV10 had the right sign in 3, and was off by 0.45 eV (55%) on average. One reference was measured in supercritical CO₂, and one is our slope through two measured rates. No barrier of a metal precursor, or on a nitride, was checked. As a rough test of energies, one molecule's ligand exchanges in r²SCAN+rVV10 released this share of a whole cycle's measured heat, which includes the film's condensation: 72% for Al₂O₃.", "In 97 random steps of this kind, searched with one potential, a second search with twice the tries found a path more than 0.1 eV lower, or one with no barrier, in 16, where barriers averaged 0.9 eV. Three slower ones hadn't ended, and neither search can find a mechanism that wasn't among its routes.", "On our structures, mostly of non-metals, VASP's single points repeated 133 of r²SCAN+rVV10's barriers to 0.008 eV on average (1% of their mean size), and 159 reaction energies to 0.012 eV (1%). A finer k-mesh moved such values by under 0.01 eV on average (under 1%), and by 0.17 eV at most.", "Energies are electronic ones, extrapolated to no smearing, with no zero-point, thermal or entropy terms and no spin–orbit coupling. They hold for this slab and coverage, and the slab's size wasn't varied for this case."], "reacting_bonds": {"site_and_mechanism": "at an NH bonded to two Si, with the proton brought to an NH₂ bonded to one Si (as the search began, since a pair that it drew together doesn't meet on the path)", "bonds_to_form": ["Si159–N101"], "bonds_to_break": ["N101–H125", "Si159–I162"], "pairs_that_the_search_drew_together": ["H125–I162", "H125–N152"]}, "outcome": "Two saddles were found on the path. The path's largest rise is from the surface before the step to the products apart.", "values": [{"quantity": "barrier", "definition": "The energy of saddle 1 less that of the surface before the step. It's the path's largest rise from a minimum to a later saddle.", "eV": {"r²SCAN+rVV10": 0.74, "CCSD(T) on a cluster": 0.75, "HSE06-D3(BJ)": 0.66, "rev-vdW-DF2": 0.8, "RPBE": 1.16, "ωB97M-V": 0.66}, "agreement": "The slab's 4 methods with dispersion span 0.14 eV, or 19% of r²SCAN+rVV10's value.", "zero_point_term_to_add_eV": {"r²SCAN+rVV10": 0.03}}, {"quantity": "reverse barrier", "definition": "The energy of saddle 1 less that of the path's end. It's the largest such rise on the way back from the path's end.", "eV": {"r²SCAN+rVV10": 0.72, "CCSD(T) on a cluster": 0.72, "HSE06-D3(BJ)": 0.73, "rev-vdW-DF2": 0.68, "RPBE": 0.63, "ωB97M-V": 0.68}, "agreement": "The slab's 4 methods with dispersion span 0.05 eV, or 7% of r²SCAN+rVV10's value.", "zero_point_term_to_add_eV": {"r²SCAN+rVV10": -0.02}}, {"quantity": "largest rise", "definition": "Each method's own largest rise from one state to a later one, between the reactants and the products, among the states that it calculated. In r²SCAN+rVV10 it's from the surface before the step to the products apart.", "eV": {"r²SCAN+rVV10": 1.08, "CCSD(T) on a cluster": 0.93, "HSE06-D3(BJ)": 1.19, "rev-vdW-DF2": 1.03, "RPBE": 1.16, "ωB97M-V": 0.97}, "agreement": "The slab's 4 methods with dispersion span 0.22 eV, or 20% of r²SCAN+rVV10's value.", "zero_point_term_to_add_eV": {"r²SCAN+rVV10": -0.14}}, {"quantity": "reaction energy", "definition": "The energy of the products apart less that of the surface before the step. It's negative where the step releases energy. The surface after was relaxed from this path's end, and may not be in its lowest form.", "eV": {"r²SCAN+rVV10": 1.08, "CCSD(T) on a cluster": 0.93, "HSE06-D3(BJ)": 1.12, "rev-vdW-DF2": 1.03, "RPBE": 0.99, "ωB97M-V": 0.95}, "agreement": "The slab's 4 methods with dispersion agree on the sign, and span 0.17 eV, or 16% of r²SCAN+rVV10's value. RPBE, without dispersion, has the same sign as r²SCAN+rVV10.", "zero_point_term_to_add_eV": {"r²SCAN+rVV10": -0.14}}, {"quantity": "reaction energy before anything leaves", "definition": "The energy of the path's end less that of the surface before the step. At the path's end the acid is a salt, with its proton on N152, 3.9 Å from the halide.", "eV": {"r²SCAN+rVV10": 0.02, "CCSD(T) on a cluster": 0.04, "HSE06-D3(BJ)": -0.06, "rev-vdW-DF2": 0.12, "RPBE": 0.52, "ωB97M-V": -0.02}, "agreement": "The slab's 4 methods with dispersion disagree on the sign, and span 0.18 eV.", "zero_point_term_to_add_eV": {"r²SCAN+rVV10": 0.06}}, {"quantity": "desorption energy of what leaves", "definition": "The energy of the products apart less that of the path's end. It includes the surface's relaxation afterwards, and no barrier to it was searched for. At the path's end the acid is a salt, with its proton on N152, 3.9 Å from the halide.", "eV": {"CCSD(T) on a cluster": 0.9, "HSE06-D3(BJ)": 1.19, "rev-vdW-DF2": 0.92, "RPBE": 0.47, "ωB97M-V": 0.97}, "zero_point_term_to_add_eV": {"r²SCAN+rVV10": -0.2}}], "rate_constants": {"about": "log₁₀ of rates in s⁻¹ over one saddle at one site, by harmonic transition-state theory. Each takes its method's energies, and r²SCAN+rVV10's quantum vibrations of the atoms that the zero-point terms cover, with those under 50 cm⁻¹ raised to that. The spread is that of the methods with dispersion. It isn't the whole error, since tunnelling, other paths, anharmonic motion and the other atoms' entropy are left out. None is given where a barrier is too low for the theory, or from a molecule that the method binds by under 3kT. They haven't been checked against measurements, and aren't rates of growth or etching.", "tables": [{"of": "From the surface before the step over saddle 1. The products lie above this saddle, so the whole step can be far slower.", "rates": [{"celsius": 100, "log10_per_second": {"r²SCAN+rVV10": 1.4, "CCSD(T) on a cluster": 1.2, "HSE06-D3(BJ)": 2.4, "rev-vdW-DF2": 0.6, "RPBE": -4.3, "ωB97M-V": 2.5}, "spread_in_decades": 1.9}, {"celsius": 200, "log10_per_second": {"r²SCAN+rVV10": 3.5, "CCSD(T) on a cluster": 3.4, "HSE06-D3(BJ)": 4.3, "rev-vdW-DF2": 2.9, "RPBE": -0.9, "ωB97M-V": 4.4}, "spread_in_decades": 1.5}, {"celsius": 300, "log10_per_second": {"r²SCAN+rVV10": 4.9, "CCSD(T) on a cluster": 4.8, "HSE06-D3(BJ)": 5.6, "rev-vdW-DF2": 4.4, "RPBE": 1.2, "ωB97M-V": 5.6}, "spread_in_decades": 1.2}, {"celsius": 400, "log10_per_second": {"r²SCAN+rVV10": 5.9, "CCSD(T) on a cluster": 5.8, "HSE06-D3(BJ)": 6.4, "rev-vdW-DF2": 5.4, "RPBE": 2.7, "ωB97M-V": 6.5}, "spread_in_decades": 1.1}]}, {"of": "Backwards from the path's end over saddle 1. The molecule can desorb instead, so this doesn't rank gases by how readily they react.", "rates": [{"celsius": 100, "log10_per_second": {"r²SCAN+rVV10": 2.8, "CCSD(T) on a cluster": 2.8, "HSE06-D3(BJ)": 2.7, "rev-vdW-DF2": 3.3, "RPBE": 3.9, "ωB97M-V": 3.3}, "spread_in_decades": 0.6}, {"celsius": 200, "log10_per_second": {"r²SCAN+rVV10": 4.8, "CCSD(T) on a cluster": 4.8, "HSE06-D3(BJ)": 4.7, "rev-vdW-DF2": 5.2, "RPBE": 5.7, "ωB97M-V": 5.2}, "spread_in_decades": 0.5}, {"celsius": 300, "log10_per_second": {"r²SCAN+rVV10": 6.1, "CCSD(T) on a cluster": 6.1, "HSE06-D3(BJ)": 6.1, "rev-vdW-DF2": 6.4, "RPBE": 6.9, "ωB97M-V": 6.5}, "spread_in_decades": 0.4}, {"celsius": 400, "log10_per_second": {"r²SCAN+rVV10": 7.1, "CCSD(T) on a cluster": 7.1, "HSE06-D3(BJ)": 7.0, "rev-vdW-DF2": 7.3, "RPBE": 7.7, "ωB97M-V": 7.4}, "spread_in_decades": 0.4}]}]}, "notes": ["A separate search over sites and conformers found no product of this equation alone that lies more than 0.05 eV below this path's."], "states": {"about": "All of these are r²SCAN+rVV10's, unless a key names another method. An atom's number is its place in the cell, and a bonded neighbour is any atom within about 1.3 times the sum of the covalent radii, which at a saddle can be a mere contact. Energies count from the surface before the step, with any arriving gas far away. An imaginary wavenumber is from DFT's curvature along a direction that the optimiser's model gave, so its size is a lower limit. Stiff vibrations are the harmonic ones above 1300 cm⁻¹, of the atoms around the reacting bonds alone. A slab's gap and edges are those of the whole thin slab at its k-points, surface states and underside included, so they aren't the material's own. Where a molecule has no bound empty level, its LUMO is a state of its box. The dipole is the whole cell's, and is positive where its positive end is on top.", "in_order": [{"state": "the surface before the step", "is": "a minimum", "energy_eV": 0.0, "lengths_Å": {"Si159–N101": 3.93, "N101–H125": 1.01, "Si159–I162": 2.5, "H125–I162": 5.44, "H125–N152": 2.67}, "stiff_vibrations_per_cm": [1544, 2231, 2241, 3275, 3499, 3523, 3617], "bonded_neighbours_Å": {"N101": "H125 1.01, Si65 1.71, Si89 1.71", "H125": "N101 1.01", "N152": "H158 1.01, H155 1.01, Si93 1.73", "Si159": "H161 1.48, H160 1.48, N134 1.68, I162 2.50", "I162": "Si159 2.50"}, "bader_charges_e": {"N101": -2.01, "H125": 0.39, "N152": -1.56, "Si159": 2.8, "I162": -0.65}, "gap_eV": {"r²SCAN+rVV10": 3.88, "HSE06-D3(BJ)": 4.49}, "band_edges_from_the_vacuum_eV": {"r²SCAN+rVV10": {"highest_filled": -4.81, "lowest_empty": -0.93}, "HSE06-D3(BJ)": {"highest_filled": -5.4, "lowest_empty": -0.91}}, "dipole_e_Å": 0.3}, {"state": "the path's start", "is": "a minimum", "energy_eV": 0.0, "lengths_Å": {"Si159–N101": 3.94, "N101–H125": 1.02, "Si159–I162": 2.5, "H125–I162": 5.44, "H125–N152": 2.67}}, {"state": "saddle 1", "is": "a saddle", "energy_eV": 0.74, "lengths_Å": {"Si159–N101": 1.93, "N101–H125": 1.04, "Si159–I162": 3.27, "H125–I162": 4.69, "H125–N152": 1.91}, "angles_deg": {"H125–N101–Si159": 91, "I162–Si159–N101": 144}, "imaginary_wavenumber_per_cm": 34, "stiff_vibrations_per_cm": [1579, 2314, 2396, 3033, 3370, 3537, 3575], "bonded_neighbours_Å": {"N101": "H125 1.04, Si89 1.81, Si65 1.82, Si159 1.93", "H125": "N101 1.04", "N152": "H158 1.01, H155 1.02, Si93 1.73", "Si159": "H161 1.45, H160 1.46, N134 1.72, N101 1.93", "I162": "none"}, "bader_charges_e": {"N101": -2.11, "H125": 0.45, "N152": -1.59, "Si159": 2.94, "I162": -0.77}, "gap_eV": {"r²SCAN+rVV10": 3.64, "HSE06-D3(BJ)": 3.94}, "dipole_e_Å": -0.88}, {"state": "intermediate 1", "is": "a minimum", "energy_eV": 0.43, "lengths_Å": {"Si159–N101": 1.87, "Si159–I162": 4.21, "H125–I162": 4.84, "H125–N152": 1.79}}, {"state": "saddle 2", "is": "a saddle", "energy_eV": 0.47, "lengths_Å": {"Si159–N101": 1.85, "N101–H125": 1.21, "Si159–I162": 4.18, "H125–I162": 4.45, "H125–N152": 1.42}, "angles_deg": {"H125–N101–Si159": 86, "I162–Si159–N101": 115}, "imaginary_wavenumber_per_cm": 779, "stiff_vibrations_per_cm": [1501, 1571, 1617, 2260, 2308, 3027, 3485, 3533], "bonded_neighbours_Å": {"N101": "H125 1.21, Si89 1.81, Si65 1.81, Si159 1.85", "H125": "N101 1.21", "N152": "H158 1.01, H155 1.04, Si93 1.76", "Si159": "H161 1.47, H160 1.48, N134 1.71, N101 1.85", "I162": "none"}, "bader_charges_e": {"N101": -2.24, "H125": 0.49, "N152": -1.55, "Si159": 2.98, "I162": -0.77}, "gap_eV": {"r²SCAN+rVV10": 3.88, "HSE06-D3(BJ)": 4.12}, "dipole_e_Å": -0.78}, {"state": "the path's end", "is": "a minimum", "energy_eV": 0.02, "lengths_Å": {"Si159–N101": 1.77, "N101–H125": 2.19, "Si159–I162": 4.26, "H125–I162": 3.94, "H125–N152": 1.02}, "bonded_neighbours_Å": {"N101": "Si65 1.74, Si89 1.75, Si159 1.77", "H125": "N152 1.02", "Si159": "H161 1.47, H160 1.49, N134 1.72, N101 1.77", "I162": "none"}, "bader_charges_e": {"N101": -2.4, "H125": 0.45, "N152": -1.4, "Si159": 3.0, "I162": -0.75}, "gap_eV": {"r²SCAN+rVV10": 4.04, "HSE06-D3(BJ)": 4.44}, "dipole_e_Å": -0.62}, {"state": "the surface after the step", "is": "a minimum", "lengths_Å": {"Si159–N101": 1.76}, "stiff_vibrations_per_cm": [1558, 2170, 2260, 3525, 3527, 3620], "bonded_neighbours_Å": {"N101": "Si65 1.74, Si89 1.74, Si159 1.76", "N152": "H155 1.01, H158 1.01, Si93 1.73", "Si159": "H161 1.48, H160 1.49, N134 1.74, N101 1.76"}, "bader_charges_e": {"N101": -2.41, "N152": -1.55, "Si159": 3.01}, "gap_eV": {"r²SCAN+rVV10": 3.92, "HSE06-D3(BJ)": 4.4}, "band_edges_from_the_vacuum_eV": {"r²SCAN+rVV10": {"highest_filled": -4.49, "lowest_empty": -0.58}, "HSE06-D3(BJ)": {"highest_filled": -5.08, "lowest_empty": -0.68}}, "dipole_e_Å": 0.55}, {"state": "the leaving gas", "is": "a molecule of HI", "lengths_Å": {"H125–I162": 1.61}, "stiff_vibrations_per_cm": [2318], "bonded_neighbours_Å": {"H125": "I162 1.61", "I162": "H125 1.61"}, "bader_charges_e": {"H125": -0.06, "I162": 0.06}, "homo_lumo_gap_eV": {"r²SCAN+rVV10": 5.62, "HSE06-D3(BJ)": 6.19}}]}, "structures": {"about": "Positions in Å of the reacting groups and the atoms that hold them, with the vacuum along +z. The slab is periodic in its plane, so two bonded atoms may be printed a cell apart. The minima and saddles are r²SCAN+rVV10's.", "the path's start": "Si65 5.08 9.19 11.55; Si89 3.90 11.63 13.03; Si93 7.72 8.96 13.02; N101 4.56 10.06 12.93; H125 4.22 9.42 13.64; N134 2.00 8.89 14.40; N152 6.72 8.90 14.43; H155 7.22 8.65 15.27; H158 6.11 9.68 14.60; Si159 2.25 9.28 16.02; H160 3.18 10.41 16.19; H161 2.73 8.08 16.76; I162 0.21 10.00 17.26", "saddle 1": "Si65 5.06 9.15 11.55; Si89 3.87 11.70 13.01; Si93 7.77 8.95 13.04; N101 4.58 10.04 13.06; H125 5.51 10.15 13.52; N134 2.21 9.02 14.39; N152 6.84 9.18 14.48; H155 6.53 8.39 15.06; H158 7.21 9.88 15.10; Si159 3.93 9.04 14.57; H160 4.40 9.95 15.61; H161 4.52 7.75 14.24; I162 4.86 7.18 17.09", "saddle 2": "Si65 5.06 9.15 11.57; Si89 3.91 11.65 13.03; Si93 7.79 8.98 12.99; N101 4.58 9.98 13.11; H125 5.63 9.88 13.70; N134 2.13 8.98 14.36; N152 6.76 9.31 14.37; H155 6.55 8.51 15.00; H158 7.18 10.01 14.98; Si159 3.83 9.07 14.53; H160 4.25 9.89 15.67; H161 4.42 7.73 14.59; I162 6.50 6.78 16.78", "the path's end": "Si65 5.04 9.18 11.60; Si89 3.91 11.63 13.02; Si93 7.82 8.94 12.94; N101 4.53 9.99 13.06; H125 6.22 9.89 14.45; N134 2.18 9.01 14.37; N152 6.96 9.19 14.54; H155 6.60 8.34 15.08; H158 7.66 9.56 15.19; Si159 3.89 9.11 14.45; H160 4.34 9.88 15.64; H161 4.48 7.76 14.53; I162 6.54 6.77 16.83"}, "run_times": ["search for the lowest product with the learned potential PET-MAD and D3(BJ), 2 runs (162 to 164 atoms): 591 to 639 s each on 16 vCPUs (AMD EPYC).", "first guesses at the step's saddles with the learned potential PET-MAD and D3(BJ), 2 runs (162 to 164 atoms): 577 to 593 s each on 16 vCPUs (Intel Xeon).", "relaxations with a learned potential, and not DFT, 2 runs (160 to 162 atoms): 22 to 58 s each on one shared H100.", "checks of the proposed structures with the learned potential PET-MAD and D3(BJ), 3 runs (162 to 164 atoms): 41 to 198 s each on 8 vCPUs (AMD EPYC, Intel Xeon).", "r²SCAN+rVV10 relaxation in our DFT code, with the learned potential PET-MAD choosing the steps, 9 runs (159 to 162 atoms): 33 to 101 s each on 16 vCPUs (AMD EPYC).", "r²SCAN+rVV10 single point in our DFT code, with a search for lower electronic states, 14 runs (159 to 162 atoms): 46 to 99 s each on 16 vCPUs (AMD EPYC).", "r²SCAN+rVV10 relaxation of a molecule in our DFT code, with the learned potential PET-MAD choosing the steps, 2 runs (2 to 5 atoms): 16 to 18 s each on 8 vCPUs (AMD EPYC, Intel Xeon).", "r²SCAN+rVV10 single point of a molecule in our DFT code, with a search for lower electronic states, 2 runs (2 to 5 atoms): 17 to 22 s each on 8 vCPUs (AMD EPYC).", "search for the step's paths with the learned potential PET-MAD and D3(BJ) (162 atoms): 9,275 s on 16 vCPUs (AMD EPYC).", "searches for saddles and their ends with a learned potential, and not DFT, 3 runs (162 atoms): 18 to 370 s each on one shared H100.", "turning groups about their bonds, with no energies: 2 s on 4 vCPUs (Intel Xeon).", "r²SCAN+rVV10 search for saddles and their ends in our DFT code, with the learned potential PET-MAD choosing the steps (162 atoms): 1,381 s on 16 vCPUs (AMD EPYC).", "rev-vdW-DF2 single point of a molecule in our DFT code, with a search for lower electronic states (2 atoms): 12 s on 8 vCPUs (Intel Xeon).", "RPBE single point of a molecule in our DFT code, with a search for lower electronic states (2 atoms): 7 s on 8 vCPUs (Intel Xeon).", "HSE06-D3(BJ) single point of a molecule in our DFT code, with a search for lower electronic states (2 atoms): 14 s on 8 vCPUs (Intel Xeon).", "ωB97M-V single point of a molecule in our DFT code, with a search for lower electronic states (2 atoms): 62 s on 8 vCPUs (AMD EPYC).", "rev-vdW-DF2 single point in our DFT code, with a search for lower electronic states (162 atoms): 49 s on 16 vCPUs (AMD EPYC).", "RPBE single point in our DFT code, with a search for lower electronic states (162 atoms): 30 s on 16 vCPUs (AMD EPYC).", "HSE06-D3(BJ) single point in our DFT code, with a search for lower electronic states (162 atoms): 13 s on one H200.", "ωB97M-V single point in our DFT code, with a search for lower electronic states (162 atoms): 30 s on one H200.", "rev-vdW-DF2 single points on 4 structures in our DFT code, with a search for lower electronic states (162 atoms): 221 s on 16 vCPUs (AMD EPYC).", "RPBE single points on 4 structures in our DFT code, with a search for lower electronic states (162 atoms): 120 s on 16 vCPUs (AMD EPYC).", "HSE06-D3(BJ) single points on 4 structures in our DFT code, with a search for lower electronic states (162 atoms): 72 s on one H200.", "ωB97M-V single points on 4 structures in our DFT code, with a search for lower electronic states (162 atoms): 111 s on one H200.", "r²SCAN+rVV10 force constants by finite differences in our DFT code, 5 runs (160 to 162 atoms): 480 to 862 s each on 16 vCPUs (AMD EPYC).", "r²SCAN+rVV10 force constants by finite differences in our DFT code (2 atoms): 37 s on 8 vCPUs (AMD EPYC).", "single points of a molecule or a capped cluster in HSE06-D3(BJ), ωB97M-V, r²SCAN+rVV10, in a triple-zeta basis, in our DFT code, 6 runs (2 to 24 atoms): 5 to 45 s each on 8 vCPUs (AMD EPYC).", "CCSD(T) of a molecule or a capped cluster in a triple-zeta basis, with MP2 in a quadruple-zeta one, in our DFT code, 4 runs (24 atoms): 65 to 93 s each on 32 vCPUs (AMD EPYC).", "CCSD(T) of a molecule or a capped cluster in a triple-zeta basis, with MP2 in a quadruple-zeta one, in our DFT code (22 atoms): 151 s on 16 vCPUs (AMD EPYC).", "CCSD(T) of a molecule or a capped cluster in a triple-zeta basis, with MP2 in a quadruple-zeta one, in our DFT code (2 atoms): 6 s on 8 vCPUs (AMD EPYC)."]}